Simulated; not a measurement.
{"formula": "ZrPt3Zn2", "space_group": "P-3m1", "property": "electric field gradients and quadrupole couplings", "method": {"name": "r²SCAN", "program": "dft", "known_error": "These runs use's own PAW data, which differ from the ground state's."}, "notes": ["The gradients are for atoms at rest. Vzz is the tensor's principal value of largest size. A coupling is the size of eQVzz/h, for the isotope's tabulated quadrupole moment Q (Stone, IAEA, INDC(NDS)-0833, 2021). A site's number counts its element's sites in the structure's order.", "Spin–orbit coupling is left out, which can move the gradients at and beside Pt. In our tests it moved some heavy elements' by next to nothing, and Bi's in Bi₂Se₃ by over half."], "caution": "Some of these results are doubtful; see the notes after them.", "values": {"sites": {"Zr": {"Vzz_1e21_V_per_m2": -4.56, "asymmetry": 0.0, "isotope": "91Zr", "quadrupole_coupling_size_MHz": 19.4, "highest_NQR_line_MHz": 5.82}, "Pt1": {"Vzz_1e21_V_per_m2": 4.01, "asymmetry": 0.0, "Vzz_axis": "along c (towards a neighbouring Zn)"}, "Pt2": {"Vzz_1e21_V_per_m2": 9.81, "asymmetry": 0.0, "Vzz_axis": "along c (along its bonds to Zn and Zr)"}, "Pt3": {"Vzz_1e21_V_per_m2": 13.7, "asymmetry": 0.0, "Vzz_axis": "along c (towards a neighbouring Zr)"}, "Zn1": {"Vzz_1e21_V_per_m2": 5.98, "asymmetry": 0.0, "isotope": "67Zn", "quadrupole_coupling_size_MHz": 17.6, "highest_NQR_line_MHz": 5.29}, "Zn2": {"Vzz_1e21_V_per_m2": -2.3, "asymmetry": 0.0, "isotope": "67Zn", "quadrupole_coupling_size_MHz": 6.78, "highest_NQR_line_MHz": 2.03}, "Zn3": {"Vzz_1e21_V_per_m2": 4.06, "asymmetry": 0.0, "isotope": "67Zn", "quadrupole_coupling_size_MHz": 12.0, "highest_NQR_line_MHz": 3.6}}}, "structure": {"cell": {"a": 4.383, "c": 11.453}, "sites": [["Zr", "2d", "1/3", "2/3", 0.1765], ["Pt", "2c", 0, 0, 0.2821], ["Pt", "2d", "1/3", "2/3", 0.4244], ["Pt", "2d", "1/3", "2/3", 0.9343], ["Zn", "1a", 0, 0, 0], ["Zn", "1b", 0, 0, 0.5], ["Zn", "2d", "1/3", "2/3", 0.6634]], "relaxed_in": "r²SCAN", "starting_structure": "a calculated one from the Alexandria database"}, "ground_state": {"method": "r²SCAN", "program": "dft", "energy_above_hull_meV_per_atom": 78, "magnetic_order": "none"}, "notes_on_the_results": {"notes": ["At Pt1, a coarser mesh of k-points changes the gradient by 9%.", "By Löwdin's projections in the DFT code, Pt1's d orbitals hold 9.15 electrons, and dxy + dx²−y² − (dxz + dyz)/2 − dz² is −0.05, with z along the axis of Vzz; Pt2's d orbitals hold 9.26 electrons, and dxy + dx²−y² − (dxz + dyz)/2 − dz² is +0.07, with z along the axis of Vzz; Pt3's d orbitals hold 9.11 electrons, and dxy + dx²−y² − (dxz + dyz)/2 − dz² is 0.00, with z along the axis of Vzz. These counts move charge from anions to cations, so they compare only between sites with like neighbours, and to about 0.03 electron. A positive imbalance makes Vzz more positive, but uneven p orbitals, which aren't counted, often outweigh it.", "The gradient at Pt1, Pt2 and Pt3 is what is left of large parts that cancel.", "At Zr, Zn1, Zn2 and Zn3, a coarser mesh of k-points may change the gradient by up to a quarter, or by 0.04 × 10²¹ V/m² where it is small.", "We haven't compared a gradient at Pt1, Pt2 and Pt3 with measurement, so the known error doesn't cover it."]}, "run_times": {"this_property": ["r²SCAN single point with electric field gradients (12 atoms, 1,125 k-points): 52 s on 4 vCPUs (Intel Xeon).", "r²SCAN single point with electric field gradients on a coarser k-mesh as a check (12 atoms, 605 k-points): 56 s on 4 vCPUs (Intel Xeon).", "r²SCAN single point (12 atoms, 605 k-points): 50 s on 4 vCPUs (Intel Xeon).", "Together these used 11 vCPU-minutes."]}}